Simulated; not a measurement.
{"formula": "SrAgPdF6", "space_group": "P-31c", "property": "lattice thermal conductivity", "of": {"temperature_K": 300}, "method": {"name": "harmonic phonons by finite displacements in r²SCAN", "program": "Our DFT code for the forces and phonopy 4.13 for the interpolation, with our own scripts for the force constants and sums", "known_error": "In our tests of r²SCAN, 11 of 136 crystals with a measured structure had an imaginary mode, and in 7 crystals whose lowest mode was at 20i to 73i cm⁻¹, VASP's lay within 9 cm⁻¹ of it."}, "notes": ["The electrons are smeared by 0.15 eV, which weakens any anomaly that comes from the Fermi surface.", "The k-points can move a metal's low modes far: in our tests a denser mesh raised one by half in one metal, and made a large imaginary one real in another.", "The spectrum is that of this magnetic state, and weak moments that the real metal lacks could hide an instability.", "The remaining notes are on the crystal's structure and ground state.", "Without a U, r²SCAN can turn an insulating oxide or halide with moments into a metal.", "r²SCAN can give a metal moments that are too large, or that the real one lacks, and can choose the wrong order."], "caution": "Some of these results are doubtful; see the notes after them.", "structure": {"cell": {"a": 6.029, "c": 8.562}, "sites": [["Ag", "2b", 0, 0, 0], ["Sr", "2c", "1/3", "2/3", 0.25], ["Pd", "2d", "2/3", "1/3", 0.25], ["F", "12i", 0.0478, 0.3693, 0.6233]], "relaxed_in": "r²SCAN", "starting_structure": "a calculated one from the Alexandria database"}, "values": {"conductivity_W_per_m_K": null}, "ground_state": {"method": "r²SCAN", "program": "our DFT code", "energy_above_hull_meV_per_atom": 98, "magnetic_order": "ferromagnetic"}, "notes_on_the_results": {"notes": ["No conductivity was calculated, since the Boltzmann equation needs every phonon to be real.", "The imaginary modes weren't calculated again with more k-points, although too few can make one where the bands are steep.", "There are imaginary modes at 4 of the 4 wavevectors that were calculated. The lowest calculated mode is 268i cm⁻¹ at Γ. It has 99% of its kinetic energy on F, and moves the atoms mostly perpendicular to c. F moves furthest. So in r²SCAN the crystal would distort at 0 K, but that functional can invent such a mode in a magnetic metal. In our test it gave a stable ferromagnet (hcp Co) a mode of about 250i cm⁻¹ in two codes, where PBEsol has a real one at 266 cm⁻¹. But 11% of the modes in its spectrum are imaginary, against 1% in that test.", "The remaining notes are on the crystal's structure and ground state.", "The Pd ions lie on a symmetry axis and, by a rough count from the net moment, may have their d level partly filled. Uniform strains that split it led to no clearly lower state, but no run started from a Jahn–Teller distortion that alternates from ion to ion. So r²SCAN could have missed a gap that needs such a distortion, or an order of the orbitals or charges."]}, "run_times": {"this_property": ["Our DFT code, r²SCAN single point, 48 runs (spin-polarised): from 15 s (18 atoms, 192 k-points) to 3.5 min (36 atoms, 96 k-points) on 16 vCPUs, summing to 70 min.", "phonopy, phonon spectrum and thermal properties from given force constants (18 atoms): 2 s on 4 vCPUs (Intel Xeon).", "phonopy, phonon density of states from given force constants (18 atoms): 1 s on 4 vCPUs (Intel Xeon).", "Together these used 19 vCPU-hours."]}}